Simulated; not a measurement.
{"formula": "CoTiO3", "space_group": "R-3", "property": "the electronic and static permittivities, Born charges and optical vibrations at Γ", "method": {"name": "the dielectric response, starting from the crystal as relaxed in r²SCAN+D4", "program": "our DFT code", "run_in": "r²SCAN+D4, with HSE06's ε∞", "as_run": ["Our DFT code calculated the vibrations at Γ and the Born charges in r²SCAN+D4, from the forces and the Berry phases with atoms moved, for the relaxed crystal, in its magnetic order. Perturbation theory here doesn't take that functional with spin, so the electronic permittivity is HSE06's, on the same structure. In our tests HSE06's electronic permittivity was 5% below the measured one in MnO, and 7 to 25% below PBEsol+U's in four oxides."], "by_quantity": ["birefringence: HSE06, on the structure from r²SCAN+D4, of the electrons alone, at long wavelengths; in size", "electronic permittivity: HSE06, on the structure from r²SCAN+D4", "refractive index: HSE06, on the structure from r²SCAN+D4, of the electrons alone, at long wavelengths"], "in_general": "Perturbation theory gives the electronic permittivity and, except in most magnets, the Born charges. Where it can't take the ground state's functional, another stands in. Harmonic vibrations give the ions' part. Against measurements, r²SCAN's electronic permittivity was typically 5% off (HSE06's 2%), at worst 31% high or 66% low, and the top frequency 3%. Across 120 crystals, r²SCAN's static permittivity was typically 4% off below 20, and 21% above. Our DFT code gives the electrons' response and force constants. A repeat uses VASP. Our own scripts take slopes where runs give only forces or Berry phases, impose symmetry and sum rules, find the modes, and apply Gonze and Lee's formulas."}, "notes": ["Our DFT code calculated the vibrations at Γ and the Born charges in r²SCAN+D4, from the forces and the Berry phases with atoms moved, for the relaxed crystal, in its magnetic order. Perturbation theory here doesn't take that functional with spin, so the electronic permittivity is HSE06's, on the same structure. In our tests HSE06's electronic permittivity was 5% below the measured one in MnO, and 7 to 25% below PBEsol+U's in four oxides."], "structure": {"cell": {"a": 5.043, "c": 13.792}, "sites": [["Co", "6c", 0, 0, 0.1443], ["Ti", "6c", 0, 0, 0.3553], ["O", "18f", 0.0188, 0.3696, 0.9202]], "relaxed_in": "r²SCAN+D4", "starting_structure": "a measured one from the Crystallography Open Database"}, "values": {"electronic_permittivity": "5.25 (in HSE06, on the structure from r²SCAN+D4)", "static_permittivity": 20.4, "refractive_index": "2.292 (in HSE06, on the structure from r²SCAN+D4)", "birefringence": "0.176 (in HSE06, on the structure from r²SCAN+D4)", "lowest_optical_vibration_at_Γ_in_cm⁻¹": "168 (in r²SCAN+D4)", "highest_vibration_at_Γ_without_the_longitudinal_shift_in_cm⁻¹": "683 (in r²SCAN+D4)", "highest_vibration_at_Γ_with_the_longitudinal_shift_in_cm⁻¹": 781}, "notes_on_the_results": {"notes": ["Electronic permittivity ε∞, with the ions held: 5.52 in the plane of a and b and 4.72 along c, with a mean of 5.25. Well below the gap and above the vibrations, the mean gives a refractive index of 2.292, and the birefringence is 0.176, with the lower index for a field along c.", "Born charges in e, as means over directions: Co +2.35 (principal values +2.19, +2.19 and +2.66), Ti +5.26 (principal values +3.85, +5.97 and +5.97), O −2.54 (principal values −3.67, −2.53 and −1.41).", "Static permittivity, with the ions free and the cell held: 22.5 in the plane of a and b and 16.3 along c, with a mean of 20.4. Of the 15.2 that the ions add to the mean, 5.80 comes from the vibration at 301 cm⁻¹ (kinetic energy 74% O and 16% Co), 2.66 from that at 240 cm⁻¹ (51% Co and 46% O) and 2.19 from that at 515 cm⁻¹ (87% O and 13% Ti). The lowest vibration that adds 0.1 or more is at 231 cm⁻¹ (44% Co, 41% Ti and 15% O), and adds 1.23. The polar vibrations' mean frequency, weighted by what each adds and taken over inverse squares, is 310 cm⁻¹.", "Optical vibrations at Γ, without the longitudinal shift, run from 168 to 683 cm⁻¹, and number 27. The lowest one's kinetic energy is 88% Co and 11% Ti, and the highest one's 99% O. With the field that a long polar wave brings, the highest frequency in any direction is 781 cm⁻¹, and that vibration's kinetic energy is 68% O and 30% Ti.", "For comparison, the crystal was relaxed again and calculated wholly in PBEsol, with a U of 3.32 eV on Co, without dispersion forces. Its volume there is 0.4% larger. That gives a mean electronic permittivity of 6.60 and a static one of 22.8, with the lowest vibration at 166 cm⁻¹."]}, "run_times": {"this_calculation": ["Our DFT code, r²SCAN+D4 finite-difference Γ-point phonons with their ground state (20 atoms, 108 k-points, spin-polarised): 16 min on 16 vCPUs (AMD EPYC).", "Our DFT code, r²SCAN+D4 single point with Berry-phase polarisation, 11 runs (20 atoms, 8×8×8 k-mesh, spin-polarised): 5.8 to 17 min each on 16 vCPUs, summing to 2.0 h.", "Our DFT code, HSE06 single point (20 atoms, 49 k-points, spin-polarised): 4.4 min on 16 vCPUs (Intel Xeon).", "Our DFT code, HSE06 DFPT permittivity and Born charges with their ground state (20 atoms, 49 k-points, spin-polarised): 13 min on 32 vCPUs (AMD EPYC).", "Our DFT code, PBEsol+U single point, 4 runs (20 atoms, spin-polarised): from 5 s (32 k-points, light settings) to 21 s (49 k-points) on 4 vCPUs, summing to 45 s.", "Our DFT code, PBEsol+U single point (20 atoms, 242 k-points, spin-polarised): 11 s on 16 vCPUs (Intel Xeon).", "Our DFT code, PBEsol+U search for the lowest filling of the orbitals, 2 runs (20 atoms, 16 k-points, spin-polarised, light settings): 7 to 83 s each on 4 vCPUs (Intel Xeon).", "Our DFT code, PBEsol+U relaxation (20 atoms, 49 k-points, spin-polarised, 5 steps): 14 s on 16 vCPUs (Intel Xeon).", "Our DFT code, PBEsol+U single point with band energies, 2 runs (20 atoms, 242 k-points, spin-polarised): 10 s (bands at 29 k-points) and 56 s (bands at 48 k-points) on 16 vCPUs.", "Our DFT code, PBEsol+U DFPT Γ-point phonons, permittivity and Born charges with their ground state (20 atoms, 81 k-points, 200-point k-mesh for the field's response in a reduced basis, spin-polarised): 12 min on 16 vCPUs (AMD EPYC).", "Together these used 48 vCPU-hours."]}}